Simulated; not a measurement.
{"formula": "YMgZn", "space_group": "Pnma", "property": "optical response and colour of a metal", "method": {"name": "r²SCAN", "program": "dft", "known_error": "In our tests on 21 metals, its reflectance near 633 nm missed the measured one by 4 percentage points in the median, but by 19 to 28 in copper, TiN and AuAl₂, and in an earlier test by 38 in VN."}, "notes": ["The spectrum is that of independent particles, without local fields or spin–orbit coupling. The free electrons' damping isn't calculated, but taken as 0.1 eV. The transitions between bands are smeared by 0.1 eV, and their lifetimes, which would smooth peaks and dips, are left out.", "A reflectance is a flat surface's at normal incidence, and the colour is that of its mirror reflection in daylight. They and ε are means over polarisations. The film is free-standing and has that mean ε, and the sunlight is AM1.5G. The sphere is far smaller than the wavelength, and a value for a range is a mean over photon energy. The dip is the lowest clear local minimum from 390 to 750 nm, and its place is only rough.", "The lowest plasmon is taken as the first energy at which ε₁ rises through zero with an ε₂ under 2, or under 5 if that zero is sharp. The strongest peak of energy loss can lie far higher. Over 8 eV ε₁ often grazes zero, so the plasmon can be many eV wide, and another zero could have counted. Its energy hasn't been tested against measurement."], "structure": {"cell": {"a": 6.107, "b": 4.924, "c": 8.865}, "sites": [["Y", "4c", 0.2012, 0.25, 0.0789], ["Mg", "4c", 0.0168, 0.25, 0.7237], ["Zn", "4c", 0.2027, 0.25, 0.4094]], "relaxed_in": "r²SCAN", "starting_structure": "a calculated one from the Open Quantum Materials Database"}, "values": {"unscreened_plasma_energy_of_free_electrons_eV": 3.47, "least_unscreened_plasma_energy_over_polarisations_eV": 3.41, "polarisation_of_plasmon_and_onset": "none, as they are those of the mean ε", "lowest_plasmon_eV": 12.49, "interband_onset_eV": null, "reflectance_percent": {"450 nm": 53, "550 nm": 50, "633 nm": 48, "650 nm": 49}, "permittivity_at_633_nm": {"ε1": 0.92, "ε2": 14}, "dip_in_reflectance": {"wavelength_nm": 620, "reflectance_percent": 48}, "interband_ε2": {"0.5 eV": 57, "0.75 eV": 34, "1 eV": 25, "1.25 eV": 20, "1.5 eV": 17, "2 eV": 14, "3 eV": 12, "5 eV": 6.1}, "colour_CIELAB": {"L*": 76, "a*": 0, "b*": -3, "C*": 3}, "sunlight_absorbed_by_an_opaque_piece_percent": 43, "daylight_through_a_10_nm_film_percent": 28, "width_of_hyperbolic_range_eV": 0.0, "absorption_of_a_small_sphere_in_water_um2_per_um3": {"400 to 700 nm": 18, "700 to 1350 nm": 7.2}, "mean_interband_ε2_from_800_to_2500_nm": 28}, "ground_state": {"method": "r²SCAN", "program": "dft", "energy_above_hull_meV_per_atom": 11, "magnetic_order": "none"}, "notes_on_the_results": {"notes": ["The free electrons' plasma energy is 3.47 eV (3.5 along a, 3.4 along b and 3.5 along c). The mean ε₁ first rises through zero at 1.87 eV, but with an ε₂ of 15 that is too damped to count as a plasmon. The lowest zero that is sharp, or has little loss, is the plasmon at 12.49 eV.", "The mean ε₂ of the transitions between bands is already over 1 at 0.3 eV, the lowest energy that is looked at, so no onset is given. A clear window, in which it stays under 1 just above the plasmon, is looked for only where the plasmon lies under 5 eV.", "At 633 nm, by axis, ε is −3.5 + 12i along a, 2.7 + 14i along b and 3.6 + 17i along c. Depending on the polarisation, it reflects 52% along a, 45% along b and 48% along c, a contrast of 8 points by the unrounded values.", "The absorption of a small sphere of it in water has no strong, clear peak between 0.5 and 5 eV, but rises to 88 μm² per μm³ by 5 eV. The sphere's plasmon needs ε₁ near −3.5 and a small ε₂.", "From 1.45 eV to 2.57 eV, ε₁ is negative for one polarisation and positive for another, and that is the widest of several such stretches. But to count as hyperbolic it has to be larger in size than ε₂ in both, and no such range is 0.05 eV wide. Within that stretch it comes nearest at 2.17 eV, where ε is −3.4 + 12i along a, 4.8 + 17i along b and 3.5 + 18i along c.", "The remaining notes are on the crystal's structure and ground state.", "The crystal lies 11 meV per atom above another structure of this formula, one from the Materials Project in space group P-62m."]}, "run_times": {"this_property": ["r²SCAN single point with independent-particle optics (12 atoms, 224 k-points, 112-point k-mesh for the optics, 164 bands, k·p interpolation between the k-points): 2.0 min on 4 vCPUs (AMD EPYC)."]}}